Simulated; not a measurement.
{"formula": "YPtGe2", "space_group": "Immm", "property": "electric field gradients and quadrupole couplings", "method": {"name": "r²SCAN", "program": "dft", "known_error": "These runs use's own PAW data, which differ from the ground state's."}, "notes": ["The gradients are for atoms at rest. Vzz is the tensor's principal value of largest size. A coupling is the size of eQVzz/h, for the isotope's tabulated quadrupole moment Q (Stone, IAEA, INDC(NDS)-0833, 2021). A site's number counts its element's sites in the structure's order.", "Spin–orbit coupling is left out, which can move the gradients at and beside Pt. In our tests it moved some heavy elements' by next to nothing, and Bi's in Bi₂Se₃ by over half.", "We haven't compared a gradient at Pt with measurement, so the known error doesn't cover it."], "caution": "Some of these results are doubtful; see the notes after them.", "values": {"sites": {"Y1": {"Vzz_1e21_V_per_m2": 3.51, "asymmetry": 0.29}, "Y2": {"Vzz_1e21_V_per_m2": -2.1, "asymmetry": 0.22}, "Pt": {"Vzz_1e21_V_per_m2": 6.36, "asymmetry": 0.93, "Vzz_axis": "towards a neighbouring Ge"}, "Ge1": {"Vzz_1e21_V_per_m2": -9.76, "asymmetry": 0.79, "isotope": "73Ge", "quadrupole_coupling_size_MHz": 46.3, "highest_NQR_line_MHz": 7.3}, "Ge2": {"Vzz_1e21_V_per_m2": 3.01, "asymmetry": 0.47, "isotope": "73Ge", "quadrupole_coupling_size_MHz": 14.3, "highest_NQR_line_MHz": 2.34}, "Ge3": {"Vzz_1e21_V_per_m2": 9.28, "asymmetry": 0.18, "isotope": "73Ge", "quadrupole_coupling_size_MHz": 44.0, "highest_NQR_line_MHz": 7.31}}}, "structure": {"cell": {"a": 4.323, "b": 8.699, "c": 16.436}, "sites": [["Y", "4g", 0, 0.2381, 0], ["Y", "4i", 0, 0, 0.2008], ["Pt", "8l", 0, 0.2474, 0.3518], ["Ge", "4i", 0, 0, 0.4275], ["Ge", "4j", 0.5, 0, 0.0739], ["Ge", "8l", 0, 0.3496, 0.2014]], "relaxed_in": "r²SCAN", "starting_structure": "a calculated one from the Materials Project"}, "ground_state": {"method": "r²SCAN", "program": "dft", "energy_above_hull_meV_per_atom": 0, "magnetic_order": "none"}, "notes_on_the_results": {"notes": ["At Pt, a coarser mesh of k-points changes the gradient by 7%.", "By Löwdin's projections in the DFT code, Pt's d orbitals hold 8.93 electrons, and dxy + dx²−y² − (dxz + dyz)/2 − dz² is +0.05, with z along the axis of Vzz. These counts move charge from anions to cations, so they compare only between sites with like neighbours, and to about 0.03 electron. A positive imbalance makes Vzz more positive, but uneven p orbitals, which aren't counted, often outweigh it.", "The gradient at Pt is what is left of large parts that cancel.", "At Y1, Y2, Ge1, Ge2 and Ge3, a coarser mesh of k-points may change the gradient by up to a quarter, or by 0.04 × 10²¹ V/m² where it is small.", "Where the asymmetry is near 1, Vzz's sign and axis say little."]}, "run_times": {"this_property": ["r²SCAN single point with electric field gradients (16 atoms, 648 k-points): 1.7 min on 4 vCPUs (Intel Xeon).", "r²SCAN single point with electric field gradients on a coarser k-mesh as a check (16 atoms, 288 k-points): 75 s on 4 vCPUs (Intel Xeon).", "r²SCAN single point (16 atoms, 288 k-points): 21 s on 16 vCPUs (AMD EPYC).", "Together these used 17 vCPU-minutes."]}}